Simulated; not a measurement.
{"formula": "KTl3U2Te6", "space_group": "C2/m", "property": "magnetic ground state among collinear orders", "method": {"name": "r²SCAN+rVV10", "program": "dft", "known_error": "On compounds of Ce, Yb and the actinides in our tests, it told rightly whether a magnet has a net moment or is an antiferromagnet in 29 of 41, and gave moments to 30 of 43 that have no magnetic order. Its competing phases and elements may have used any of our builds. Put on one zero, their energies agreed within 0.13 meV per atom in nine of ten, but about one magnetic run in fifty ended in another state."}, "notes": ["The moments are spins alone, and a site's is that within a sphere whose radius is about 0.4 of its atom's shortest bond.", "A label such as Te2 counts that element's sites, in the structure's order.", "A partly filled 5f shell has several states in r²SCAN, and a calculation can end in one that is up to 0.1 eV per atom above the lowest, with another gap and another ranking of the magnetic orders.", "The moments on uranium are the spins alone, without the orbital moment, which opposes the spin and is usually as large or larger. The real moments on uranium, and their order, may be quite different, or they may vanish.", "The fillings of the 5f orbitals in these states weren't compared, so some of the difference between them may not be a coupling of the spins.", "The ground state leaves out spin–orbit coupling, which may narrow or close its gap."], "caution": "Some of these results are doubtful; see the notes after them.", "values": {"magnetic_order": "antiferromagnetic", "kind_of_order_is_decided_in_this_method": true, "net_moment_μB_per_formula_unit": 0.0, "site_moments_μB": {"U": [2.19, -2.19], "Te2": [0.06, -0.06], "Te3": [0.07, -0.07]}, "list_of_orders": [{"order": "the ground state's order (spins opposed in none of the U–U pairs at 4.50 Å, all at 4.59 Å, all at 8.13 Å and all at 8.27 Å)", "energy_meV_per_magnetic_atom": -55}, {"order": "spins opposed in none of the U–U pairs at 4.50 Å, all at 4.59 Å, none at 8.13 Å and none at 8.27 Å", "energy_meV_per_magnetic_atom": -55}, {"order": "spins opposed in none of the U–U pairs at 4.50 Å, all at 4.59 Å, all at 8.13 Å and none at 8.27 Å", "energy_meV_per_magnetic_atom": -53}, {"order": "spins opposed in none of the U–U pairs at 4.50 Å, all at 4.59 Å, none at 8.13 Å and all at 8.27 Å", "energy_meV_per_magnetic_atom": -52}, {"order": "spins opposed in all of the U–U pairs at 4.50 Å, half at 4.59 Å, none at 8.13 Å and half at 8.27 Å", "energy_meV_per_magnetic_atom": -48}, {"order": "parallel spins", "energy_meV_per_magnetic_atom": 0}]}, "structure": {"cell": {"a": 20.582, "b": 4.543, "c": 9.655, "beta": 105.3}, "sites": [["K", "2a", 0, 0, 0], ["Tl", "2c", 0, 0, 0.5], ["Tl", "4i", 0.3444, 0, 0.1691], ["U", "4i", 0.3298, 0, 0.6712], ["Te", "4i", 0.1738, 0, 0.5606], ["Te", "4i", 0.1773, 0, 0.1153], ["Te", "4i", 0.4761, 0, 0.7317]], "relaxed_in": "r²SCAN+rVV10", "starting_structure": "a calculated one from the Alexandria database"}, "ground_state": {"method": "r²SCAN+rVV10", "program": "dft", "energy_above_hull_meV_per_atom": 39}, "notes_on_the_results": {"notes": ["By their coarse meshes of k-points, the list's energies can be several meV off.", "Spins are parallel out to 4.54 Å, and opposed in all of the U–U pairs at 4.60 Å. The spins form alternating (001) layers, 3.2 to 6.1 Å apart.", "This is the lowest state found from 11 collinear starts. The list's distances and energies, per U, are from rougher runs with fewer k-points, on the structure relaxed from parallel spins. With the two compared states relaxed and with the full k-points, this state lies 57 meV per U below parallel spins. The list leaves out further states, from −45 up. In the list, the state at 0 is a metal.", "Its bands and formation energy have no values with spin–orbit coupling, since the further runs for that didn't find the crystal's gap again, even without the coupling.", "The sizes of their spin moments in μB with the coupling, and in brackets without it, are: U 2.03 (2.23).", "In r²SCAN+rVV10, a gap as narrow as this crystal's is often half the real one, or less."]}}